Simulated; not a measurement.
{"formula": "Mn2CoRh9", "space_group": "P4/mmm", "property": "Bader charges", "method": {"name": "r²SCAN, with Bader's analysis of the density", "program": "our DFT code", "known_error": "In our tests on over 100 crystals, our DFT code's and VASP's mean charges of an element differed by 0.01 e in the median, and by about 0.3 e at most, in perchlorates, where our DFT code's match a calculation with all the electrons."}, "notes": ["Sites are numbered by element in the order of the structure's list, and are given only where an element's atoms differ by 0.05 e or more.", "A Bader charge is not an oxidation state: in a salt it's usually smaller, and in an alloy it also counts how the atoms share the space.", "Our own script averages the atoms' charges, and gives any maximum of the density on a bond between two like atoms of a non-metal or metalloid to those atoms.", "Electrons between the atoms, as in an electride, count as an atom's unless the density has a maximum there.", "The remaining notes are on the crystal's structure and ground state.", "r²SCAN puts the magnetic metals Cr, Fe and Co too low in energy beside many of their compounds, so one that has been made can seem unstable, most of all where that element is among its competing phases.", "r²SCAN can give a metal moments that are too large, or that the real one lacks, and can choose the wrong order."], "values": {"mean_charges_e": {"Mn": 0.92, "Co": 0.51, "Rh": -0.26}, "charges_of_unlike_sites_e": {"Rh1": -0.17, "Rh2": -0.3, "Rh3": -0.31, "Rh4": -0.24}, "mean_basin_volumes_Å3": {"Mn": 9.8, "Co": 10.1, "Rh": 14.8}}, "structure": {"cell": {"a": 3.781, "c": 11.368}, "sites": [["Mn", "2g", 0, 0, 0.3314], ["Co", "1a", 0, 0, 0], ["Rh", "1c", 0.5, 0.5, 0], ["Rh", "2e", 0, 0.5, 0.5], ["Rh", "2h", 0.5, 0.5, 0.3323], ["Rh", "4i", 0, 0.5, 0.1623]], "relaxed_in": "r²SCAN", "starting_structure": "a calculated one from the Alexandria database"}, "ground_state": {"method": "r²SCAN", "program": "our DFT code", "energy_above_hull_meV_per_atom": 20, "magnetic_order": "antiferromagnetic"}, "run_times": {"this_property": ["Our DFT code, r²SCAN single point with Bader charges (24 atoms, 324 k-points, spin-polarised): 69 s on 16 vCPUs (AMD EPYC)."]}}